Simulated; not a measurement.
{"formula": "CaAu2F8", "space_group": "I422", "property": "Seebeck coefficient against doping and temperature", "of": {"carriers": "holes"}, "method": {"name": "Boltzmann equation at a constant relaxation time, on HSE06's bands with spin–orbit coupling, as our own script fitted them to its levels and r²SCAN's", "program": "The DFT code and BoltzTraP2 26.3.1", "known_error": "In our only tests with gaps over 1 eV in r²SCAN, on three oxides and TiCoSb, whose gaps reach 2.2 eV, it fell short of all 14 measured coefficients, typically by a third."}, "notes": ["BoltzTraP2 interpolated the bands from 144 k-points that symmetry leaves distinct, and misses further points near the edges by about 1 meV.", "Each mass is that of one parabolic band with as many holes and the same conductivity or Seebeck coefficient.", "The values without an axis are for grains of all orientations side by side.", "While one sign of carrier conducts, the coefficient depends on how the relaxation time changes with energy, and not on its length. The second set of values has scattering in proportion to the density of states, which in doped crystals missed measurements by more, nearly always falling short, and sometimes had the wrong sign.", "Doping only moves the Fermi level in the static crystal's bands, which is crude at 10²¹ per cm³. Phonon drag and polarons are left out, and whether the crystal can be so doped or so heated isn't calculated.", "The remaining notes are on the crystal's structure and ground state.", "In our tests on compounds of Rh, Ir, Pd, Pt or Au with oxygen or a halogen, the gap in r²SCAN was typically 30 to 50% narrower than HSE06's, which may itself be too wide."], "caution": "Some of these results are doubtful; see the notes after them.", "structure": {"cell": {"a": 5.62, "c": 10.505}, "sites": [["Ca", "2a", 0, 0, 0], ["Au", "4d", 0, 0.5, 0.25], ["F", "16k", 0.1642, 0.3173, 0.8793]], "relaxed_in": "r²SCAN", "starting_structure": "a calculated one, made by putting other elements into a structure from the Materials Project or the Crystallography Open Database and relaxing it with the learned potential PET-OMat"}, "values": {"net_doping_per_cm3": [1e+18, 1e+19, 1e+20, 1e+21], "seebeck_coefficient_microvolt_per_K": {"300 K": [759, 561, 365, 185], "600 K": [845, 646, 448, 253], "900 K": [874, 675, 477, 278]}, "seebeck_coefficient_with_scattering_by_density_of_states_microvolt_per_K": {"300 K": [679, 481, 286, 118], "600 K": [806, 607, 410, 224], "900 K": [857, 659, 461, 266]}, "seebeck_coefficient_by_axis_microvolt_per_K": {"a": {"300 K": [772, 574, 378, 199], "600 K": [856, 658, 460, 264], "900 K": [882, 683, 485, 286]}, "c": {"300 K": [720, 522, 324, 133], "600 K": [785, 586, 388, 190], "900 K": [815, 617, 418, 219]}}, "conductivity_over_relaxation_time_1e18_per_ohm_m_s": {"300 K": [0.0067, 0.067, 0.66, 5.9], "600 K": [0.005, 0.05, 0.49, 4.7], "900 K": [0.0042, 0.042, 0.42, 4.1]}, "conductivity_over_relaxation_time_by_axis_1e18_per_ohm_m_s": {"a": {"300 K": [0.0076, 0.076, 0.75, 7.0], "600 K": [0.0063, 0.063, 0.63, 6.1], "900 K": [0.0056, 0.056, 0.56, 5.5]}, "c": {"300 K": [0.0048, 0.048, 0.47, 3.7], "600 K": [0.0023, 0.023, 0.23, 2.0], "900 K": [0.0015, 0.015, 0.15, 1.4]}}, "fermi_level_below_the_valence_band_top_eV": {"300 K": [-0.16, -0.1, -0.04, 0.03], "600 K": [-0.39, -0.27, -0.15, -0.03], "900 K": [-0.63, -0.46, -0.28, -0.09]}, "conductivity_mass_in_electron_masses": {"300 K": [4.2, 4.2, 4.3, 4.8], "600 K": [5.7, 5.7, 5.7, 5.9], "900 K": [6.7, 6.7, 6.7, 6.9]}, "seebeck_mass_in_electron_masses": {"300 K": [7.8, 7.9, 7.9, 8.4], "600 K": [7.6, 7.6, 7.6, 7.5], "900 K": [6.3, 6.3, 6.3, 6.1]}, "highest_power_factor_over_relaxation_time_1e10_W_per_m_K2_s": {"300 K": 20, "600 K": 30, "900 K": 32}, "doping_at_that_power_factor_per_cm3": {"300 K": 1e+21, "600 K": 1e+21, "900 K": 1e+21}, "seebeck_coefficient_at_that_power_factor_microvolt_per_K": {"300 K": 185, "600 K": 253, "900 K": 278}, "gap_of_these_bands_eV": 4.15}, "ground_state": {"method": "r²SCAN", "program": "dft", "energy_above_hull_meV_per_atom": 15, "magnetic_order": "none"}, "notes_on_the_results": {"notes": ["The bands are r²SCAN's, corrected by a fit to HSE06's own levels at 37 k-points. Near the edges the fit misses a point that is left out of it by about 4 meV, on average.", "The bands have a gap of 4.15 eV, against a gap of 2.48 eV in r²SCAN with spin–orbit coupling.", "Within 0.3 eV of their top, the valence bands have maxima at the zone-boundary point k = (0.5, 0.5, 0) (2 valleys), at the zone-boundary point k = (0, 0, 1) (one valley), at Γ (one valley, in one spin–orbit branch, 0.05 eV lower), at a point near k = (0, 0, 0.39) (2 valleys, in one spin–orbit branch, 0.10 eV lower) and further off at other points. Here k is in the reciprocal axes of the conventional cell. Valleys with a barrier of under 15 meV between them count as one. Where the coupling parts the spins, a valley that is named for a point may lie beside it.", "The highest power factor is sought among the dopings of 10¹⁷ to 10²¹ per cm³ that give the coefficient the carriers' own sign, and leave the Fermi level within 0.5 eV of the gap. At 300, 600 and 900 K it is still rising at one of those limits.", "The remaining notes are on the crystal's structure and ground state.", "The crystal lies 15 meV per atom above another structure of this formula, one built by analogy with a form of CdAu₂F₈, in space group P4/mcc."]}, "run_times": {"this_property": ["r²SCAN+SOC single point with band energies, 3 runs (11 atoms, 75 k-points): from 15 s (bands at 30 k-points) to 34 s (bands at 112 k-points) on 16 vCPUs (Intel Xeon), summing to 67 s.", "r²SCAN+SOC single point with band energies (11 atoms, 75 k-points, bands at 6 k-points): 16 s on 4 vCPUs (Intel Xeon).", "Gaussian-process model of a hybrid's correction to the bands, 3 runs: 2 to 3 s each on 4 vCPUs (Intel Xeon), summing to 7 s.", "HSE06+SOC single point with band energies, 2 runs (11 atoms, 3×3×3 k-mesh, light settings): 87 s (bands at 13 k-points) and 1.9 min (bands at 18 k-points) on 16 vCPUs (Intel Xeon).", "BoltzTraP2, band interpolation and Boltzmann transport (11 atoms, 16 bands, 144 irreducible k-points): 7 s on 4 vCPUs (Intel Xeon).", "BoltzTraP2, band interpolation and search for valleys (11 atoms, 16 bands, 144 irreducible k-points): 2 s on 4 vCPUs (Intel Xeon).", "Together these used 73 vCPU-minutes."]}}